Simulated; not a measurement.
{"formula": "Tb2Co3Si5", "space_group": "C2/c", "property": "orbital make-up of the electronic states", "method": {"name": "r²SCAN, with Löwdin's projections of the states", "program": "our DFT code", "known_error": "In our tests on 61 crystals, our DFT code and VASP agreed within 0.05 eV on a centre and 1 point on a share nine times in ten, but another choice of orbitals often changes a share by 10 to 60% of itself, and typically moves a centre by 0.1 eV, or by 0.3 for an early metal's d and 0.7 for a metal's p."}, "notes": ["Our DFT code projects the states on free atoms' orbitals, made orthogonal by Löwdin's method, and our own script averages over energy, so counts and shares are approximate.", "A shell's centre is the mean energy of the middle 80% of its filled states, over all its element's atoms, and its marks are the means around their 10% and 90% points. Its count includes its share of the bonds, so a formally empty shell has one too.", "Energies are from the Fermi level, and states are counted down to −12 eV, or −17 for Tb 5d and Si 3p. A shell may have gaps between its marks, so its centre is a mean and needn't be a level. Weight in a distant band can pull a mark far out, and the centre too.", "Densities of states are of both spins, and are converged to about 5%, except beside narrow peaks and in dips. Those at the Fermi level are averaged over about 0.1 eV, so beside a steep edge they take in its tail.", "The rest of the states lies in shells that aren't named, such as most elements' outer s, or in no orbital, as between the atoms. Most metals' empty p shells aren't projected on, so their neighbours' counts and shares take in part of that weight.", "The d shell of Tb is wide enough to take in part of the neighbours' states, so its weight in the filled states and at the Fermi level can be too high.", "The remaining notes are on the crystal's structure and ground state.", "Tb is calculated as trivalent, with its 4f electrons held in the core, so their moment and levels are left out. Its PAW file is pslibrary's, regenerated with an added f projector that was set by agreement with VASP.", "r²SCAN can give a metal moments that are too large, or that the real one lacks, and can choose the wrong order."], "caution": "The crystal's structure or ground state is in some doubt; see the notes after the results.", "values": {"filled_shells": {"Tb 5d": {"electrons_per_atom": 2.5, "centre_eV": -3.21, "lower_mark_eV": -8.4, "upper_mark_eV": -0.7}, "Co 3d": {"electrons_per_atom": 8.0, "centre_eV": -2.04, "lower_mark_eV": -3.9, "upper_mark_eV": -0.8}, "Si 3p": {"electrons_per_atom": 2.8, "centre_eV": -3.98, "lower_mark_eV": -8.2, "upper_mark_eV": -1.3}}, "states_at_the_fermi_level_per_eV_per_atom": 0.32, "mean_states_per_eV_per_atom_in_ranges_from_the_fermi_level": {"−1.5 to 0 eV": 0.76, "−0.3 to 0 eV": 0.36, "0 to 0.3 eV": 0.37, "0 to 1.5 eV": 0.32}, "shares_at_the_fermi_level_percent": {"Co 3d": 50, "Si 3p": 23, "Tb 5d": 20, "the rest": 8}, "states_at_the_fermi_level_per_eV_per_atom_of_its_element": {"Tb 5d": 0.32, "Co 3d": 0.53, "Si 3p": 0.14}}, "structure": {"cell": {"a": 10.709, "b": 11.379, "c": 5.491, "beta": 118.74}, "sites": [["Tb", "8f", 0.2344, 0.1349, 0.2363], ["Co", "4e", 0, 0.5045, 0.25], ["Co", "8f", 0.0994, 0.1375, 0.6276], ["Si", "4e", 0, 0.0118, 0.25], ["Si", "4e", 0, 0.2676, 0.25], ["Si", "4e", 0, 0.7162, 0.25], ["Si", "8f", 0.1606, 0.4, 0.1632]], "relaxed_in": "r²SCAN", "starting_structure": "a calculated one from the Materials Project"}, "ground_state": {"method": "r²SCAN", "program": "our DFT code", "energy_above_hull_meV_per_atom": 0, "magnetic_order_without_4f_moments": "antiferromagnetic", "kind_of_order_is_decided_in_this_method": false}, "notes_on_the_results": {"notes": ["Within 1.5 eV of the Fermi level the density of states, per eV and atom and averaged over about 0.1 eV, is highest (1.52) at the lower end of that range. Within 1.5 eV of the Fermi level it is lowest (0.27) at +1.30 eV.", "The remaining notes are on the crystal's structure and ground state.", "The magnetic order is undecided, since the lowest states are too close to rank with confidence."]}, "run_times": {"this_property": ["Our DFT code, r²SCAN single point with density of states (40 atoms, 84 k-points, 504-point k-mesh for the density of states, spin-polarised): 9.6 min on 16 vCPUs (AMD EPYC)."]}}